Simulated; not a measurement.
{"formula": "KCu2VS4", "space_group": "Ama2", "property": "lattice thermal conductivity", "of": {"temperature_K": 600}, "method": {"name": "the phonons' Boltzmann equation with three-phonon, four-phonon and isotope scattering, and wave-like tunnelling between branches, on forces from r²SCAN", "program": "The DFT code, phono3py 4.13 and FourPhonon 1.3, with our own scripts for the force constants", "known_error": "In our tests near 300 K, some in PBEsol, crystals that were too anharmonic for this method or had imaginary modes came out at 0.3 to 4 times the measured value."}, "notes": ["The crystal is taken as perfectly ordered, and any mixing of its elements on one kind of site, as in a solid solution, would usually lower the conductivity, and greatly if their masses differ widely.", "An element's sites are numbered in the order in which the structure lists them.", "Wavevectors q are in the reciprocal axes of the conventional cell. After ≡ comes the shortest equivalent one.", "The remaining notes are on the crystal's structure and ground state.", "r²SCAN puts Cu's and Ag's filled d levels too high, so such a compound's gap is typically 0.6 to 1.1 eV too narrow, and can close."], "caution": "Some of these results are doubtful; see the notes after them.", "structure": {"cell": {"a": 7.345, "b": 17.975, "c": 5.368}, "sites": [["K", "4b", 0.25, 0.1822, 0], ["Cu", "4a", 0, 0, 0.2585], ["Cu", "4b", 0.25, 0.393, 0.2407], ["V", "4b", 0.25, 0.3906, 0.741], ["S", "4b", 0.25, 0.2938, 0.5049], ["S", "4b", 0.25, 0.4923, 0.5063], ["S", "8c", 0.0072, 0.3915, 0.976]], "relaxed_in": "r²SCAN", "starting_structure": "a calculated one from the Materials Project"}, "values": {"conductivity_W_per_m_K": null}, "ground_state": {"method": "r²SCAN", "program": "dft", "energy_above_hull_meV_per_atom": 0, "magnetic_order": "none"}, "notes_on_the_results": {"notes": ["The conductivity isn't settled, since at 600 K the calculated widths of its phonons are on average 17.8% of their frequencies, counting none as over 100%, and we trust this perturbation theory only up to 8%. Without four-phonon scattering, whose calculated rates are unsure once they are so high, the mean width would be 5.3%. The fitted force constants give no imaginary phonon.", "The solution itself came to 0.31 W/(m K), as a mean over directions. That and the figures below may be far off, and count as no values. In our tests, crystals that were too anharmonic mostly came out at 0.4 to 0.9 times their measured conductivities, but CuI at 4 times. The force constants were fitted to the forces in 86 randomly displaced supercells, with Born charges found by perturbation theory with r²SCAN.", "By direction, the solution came to 0.26 W/(m K) along a, 0.24 along b and 0.42 along c.", "The heat capacity is 1.81 MJ/(m³ K). In displacements as large as classical thermal motion's, the cubic forces are 26% of the harmonic ones. The strongest bonds set that figure, which says little of a loosely held atom. Over all the modes, most of which carry little heat, the phonons' widths are on average 17.8% of their frequencies, and would be 5.3% without four-phonon scattering. Four-phonon collisions make 44% of the scattering of those that carry the heat.", "Half of the heat is carried by phonons below 37 cm⁻¹, and nine tenths below 150, in a spectrum that reaches 497 and whose widest gap runs from 315 to 399. Half is carried by free paths of over 1.3 nm, in modes that hold 1.1% of the heat capacity. Half is carried by phonons that are faster than 1.7 km/s, and half by those that live longer than 0.82 ps. These medians follow whichever modes still carry the heat, so more scattering can raise them.", "By frequency, in steps of 25 cm⁻¹ from zero, the shares of the heat are 31, 27, 7, 8, 12, 4, 3, 2 and 1%, with 5% above 225. By branch, counted from the lowest at each wavevector, the first 6 carry 16, 31, 10, 2, 2 and 1%, and the other 42 together 38%.", "These are the 8 modes with the largest shares of the heat on this mesh of 462 wavevectors, each with its number of equivalent wavevectors, its frequency, speed and lifetime, and their joint share: branch 2 at q = (0, 1/3, 1/11), ×4, 20 cm⁻¹, 2.3 km/s, 5.5 ps, 4.0%; branch 3 at q = (0, 1/3, 0), ×2, 20 cm⁻¹, 3.1 km/s, 4.8 ps, 4.0%; branch 2 at q = (1/7, 0, 1/11), ×4, 22 cm⁻¹, 2.4 km/s, 2.7 ps, 2.2%; branch 2 at q = (1/7, 1/3, 1/11), ×8, 25 cm⁻¹, 2.0 km/s, 2.0 ps, 2.1%; branch 2 at q = (0, 2/3, 1/11), ×4, 31 cm⁻¹, 2.2 km/s, 3.5 ps, 1.9%; branch 1 at q = (1/7, 0, 1/11), ×4, 15 cm⁻¹, 1.8 km/s, 3.8 ps, 1.8%; branch 1 at q = (1/7, 0, 0), ×2, 10 cm⁻¹, 1.7 km/s, 6.8 ps, 1.7%; branch 2 at q = (1/7, 0, 0), ×2, 12 cm⁻¹, 1.8 km/s, 5.7 ps, 1.7%. The modes nearest Γ also stand for the longer waves that the mesh misses, so their shares, and those of the lowest frequencies, depend on the mesh. The four-phonon rates are sampled at random, so the lifetime and share of a mode that is scattered mostly that way can be far off.", "It would be 79% higher without four-phonon scattering, the same with one isotope of each element, and the same by relaxation times, which treat every collision as resisting the flow. Tunnelling between modes gives 64% of it, or 0.20 W/(m K), which is left out of the shares of the heat above. Our own correction for the longest sound waves, which phono3py's mesh samples poorly, gives 4% of the conductivity. In grains of 100 nm, whose walls scatter every phonon, it is 0.30 W/(m K), or 97% as much. That includes 0.20 W/(m K) of tunnelling, which was calculated again with the walls' scattering added to the modes' widths. Of the heat in those grains, tunnelling aside, half is carried below 38 cm⁻¹ and nine tenths below 153, and the lowest three branches carry 55%. With tunnelling, the conductivity within such a grain is 0.25 W/(m K) along a, 0.24 along b and 0.42 along c. Tunnelling isn't calculated again for the mean values without four-phonon scattering and with one isotope of each element, but is held at 0.20 W/(m K).", "By the fitted force constants, the lowest optical mode at Γ is 43 cm⁻¹, with 49% of its kinetic energy on K, 33% on S (19% on S1 and 14% on S3) and 15% on Cu (13% on Cu1); and the lowest mode of the waves that double the cell, at the zone-boundary point q = (0, 0, 1) ≡ (0, 1, 0), is 15 cm⁻¹, moving the atoms mostly along a, with 48% of its kinetic energy on S (22% on S3 and 20% on S1), 31% on Cu (19% on Cu2 and 12% on Cu1) and 17% on V. Under 40 cm⁻¹ the fit can be off by tens of cm⁻¹, and can hide a weak instability. A mode can be low because its atoms are heavy, so these shares needn't show which atom is held most loosely.", "At 600 K its phonons are strongly damped. Heat then also shifts their frequencies, which is left out, and can change the value by a third or more.", "In its harmonic spectrum, by frozen waves, a mode at Γ or on the zone's boundary is too soft, beside the calculation's noise, to be sure of its frequency or that it's real."]}, "run_times": {"this_property": ["Drawing of randomly displaced supercells: 2 s on 4 vCPUs (Intel Xeon).", "r²SCAN single point, 90 runs: from 7 s (48 atoms, 6 k-points) to 44 s (80 atoms, 12 k-points) on 16 vCPUs (AMD EPYC), summing to 28 min.", "r²SCAN DFPT permittivity and Born charges with their ground state (16 atoms, 72 k-points, further k-points of its own for the field's response): 87 s on 4 vCPUs (Intel Xeon 6975P-C).", "phono3py and FourPhonon, phonon Boltzmann transport with three-phonon scattering and randomly sampled four-phonon processes, after a fit of force constants to given forces (16 atoms, 462 three-phonon q-points): 4.0 min on 16 vCPUs (AMD EPYC).", "Together these used 8.6 vCPU-hours."]}}